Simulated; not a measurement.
{"formula": "CeGaTe2", "space_group": "P2_1/m", "property": "band gap", "method": {"name": "HSE06, without phonons or spin–orbit coupling", "program": "dft", "known_error": "We have no test on such magnets, and in our tests on 44 magnetic insulators of 3d metals HSE06 missed the measured gap by 0.7 eV on average."}, "notes": ["Whether the gap is direct is judged in the zone of the magnetic cell, which is twice as large as the crystal's primitive cell and folds its bands.", "Spin–orbit coupling, which is left out, splits a partly filled f shell, and may change this gap markedly.", "The remaining notes are on the crystal's structure and ground state.", "r²SCAN leaves the 4f electron of trivalent Ce at the Fermi level, which can make an insulator a metal. A partly filled 4f shell has several states in r²SCAN, and a calculation can end in one that is up to 0.1 eV per atom above the lowest.", "r²SCAN+rVV10 can choose the wrong magnetic order, or give one to a crystal that really has none."], "caution": "The crystal's structure or ground state is in some doubt; see the notes after the results.", "values": {"band_gap_eV": 1.53, "gap_type": "indirect", "least_direct_gap_eV": 1.58, "band_gap_with_spin_orbit_eV": null}, "structure": {"cell": {"a": 6.243, "b": 4.455, "c": 8.8, "beta": 110.48}, "sites": [["Ce", "2e", 0.1361, 0.25, 0.2922], ["Ga", "2e", 0.2631, 0.25, 0.8128], ["Te", "2e", 0.7049, 0.25, 0.4216], ["Te", "2e", 0.7249, 0.25, 0.9298]], "relaxed_in": "r²SCAN+rVV10", "starting_structure": "a calculated one from the Alexandria database"}, "ground_state": {"method": "r²SCAN+rVV10", "program": "dft", "energy_above_hull_meV_per_atom": 26, "band_gap_eV": 0.73, "band_gap_with_spin_orbit_eV": 0.69, "magnetic_order": "antiferromagnetic"}, "notes_on_the_results": {"notes": ["HSE06 with spin–orbit coupling isn't set up here for magnets. The change that the coupling makes in r²SCAN+rVV10 would leave a gap of 1.49 eV, but what it does to this partly filled shell there needn't hold in HSE06.", "The remaining notes are on the crystal's structure and ground state.", "In its magnetic order, a distortion shifts atoms by up to 0.02 Å, which is averaged out in the structure that is given."]}, "run_times": {"this_property": ["HSE06 single point with band energies, with its SCF unconverged (16 atoms, 3×3×3 k-mesh, bands at 9 k-points, spin-polarised): 2.3 min on 32 vCPUs (Intel Xeon).", "HSE06 single point with band energies (16 atoms, 3×3×3 k-mesh, bands at 9 k-points, spin-polarised): 67 min on 32 vCPUs (Intel Xeon).", "Together these used 37 vCPU-hours."]}}